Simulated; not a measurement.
{"formula": "RbYGeSe3", "space_group": "P2_1/m", "property": "effective masses", "method": {"name": "r²SCAN+rVV10 without spin–orbit coupling or phonons, as the bare bands' conductivity masses, averaged over each edge's carriers at 300 K", "program": "The DFT code and BoltzTraP2 26.3.1", "known_error": "In our tests against HSE06 with spin–orbit coupling, r²SCAN's mean masses were 8% off for the electrons of 12 semiconductors and 13% off for the holes of nine, which were mostly too light."}, "notes": ["A carrier's mass is the harmonic mean over directions.", "The distance to the next band is the least at one k-point, among the states within 0.1 eV of the edge.", "Coordinates of k are in the reciprocal axes of the conventional cell.", "The remaining notes are on the crystal's structure and ground state.", "The gap in r²SCAN+rVV10 is typically 20 to 30% too narrow, by our tests."], "structure": {"cell": {"a": 8.725, "b": 4.021, "c": 11.098, "beta": 110.06}, "sites": [["Rb", "2e", 0.2345, 0.25, 0.2809], ["Y", "2e", 0.6355, 0.25, 0.1567], ["Ge", "2e", 0.1262, 0.25, 0.5572], ["Se", "2e", 0.1126, 0.25, 0.7738], ["Se", "2e", 0.6062, 0.25, 0.8956], ["Se", "2e", 0.6709, 0.25, 0.4251]], "relaxed_in": "r²SCAN+rVV10", "starting_structure": "a calculated one from the Alexandria database"}, "values": {"electron_mass_mₑ": 0.42, "electron_masses_by_direction_mₑ": {"along b": 0.15, "at 4° from a": 1.6, "at 4° from the normal to the ab plane": 21}, "electron_density_of_states_mass_mₑ": 1.2, "effective_density_of_conduction_states_at_300_K_per_cm3": 3.4e+19, "conduction_bottom_at": "Γ", "distance_to_the_next_conduction_band_eV": 0.82, "hole_mass_mₑ": 0.93, "hole_masses_by_direction_mₑ": {"along b": 0.43, "along [101]": 1.1, "at 14° from [10−1]": 48}, "hole_density_of_states_mass_mₑ": 3.6, "effective_density_of_valence_states_at_300_K_per_cm3": 1.7e+20, "valence_top_at": "near k = (0.5, 0.11, −0.5)", "distance_to_the_next_valence_band_eV": 0.43}, "ground_state": {"method": "r²SCAN+rVV10", "program": "dft", "energy_above_hull_meV_per_atom": 27, "magnetic_order": "none"}, "notes_on_the_results": {"notes": ["The valence band comes within 0.02 eV of its top at a point near k = (0.04, 0.09, −0.05) too."]}, "run_times": {"this_property": ["r²SCAN+rVV10 single point with band energies, 6 runs (12 atoms, 30 k-points): from 11 s (bands at 46 k-points) to 34 s (bands at 320 k-points) on 16 vCPUs (AMD EPYC), summing to 2.2 min.", "r²SCAN+rVV10 single point with band energies (12 atoms, 30 k-points, bands at 1 k-point): 14 s on 4 vCPUs (AMD EPYC).", "BoltzTraP2, band interpolation and Boltzmann transport (12 atoms, 3 bands, 685 irreducible k-points): 17 s on 4 vCPUs (AMD EPYC).", "Together these used 37 vCPU-minutes."]}}